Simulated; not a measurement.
{"formula": "Y2PtSi", "space_group": "Amm2", "property": "electric field gradients and quadrupole couplings", "method": {"name": "r²SCAN", "program": "dft", "known_error": "These runs use's own PAW data, which differ from the ground state's."}, "notes": ["The gradients are for atoms at rest. Vzz is the tensor's principal value of largest size. A site's number counts its element's sites in the structure's order.", "Spin–orbit coupling is left out, which can move the gradients at and beside Pt. In our tests it moved some heavy elements' by next to nothing, and Bi's in Bi₂Se₃ by over half.", "We haven't compared a gradient at Pt with measurement, so the known error doesn't cover it."], "caution": "Some of these results are doubtful; see the notes after them.", "structure": {"cell": {"a": 4.169, "b": 3.984, "c": 10.755}, "sites": [["Y", "2a", 0, 0, 0], ["Y", "2b", 0.5, 0, 0.2805], ["Pt", "2a", 0, 0, 0.7174], ["Si", "2b", 0.5, 0, 0.566]], "relaxed_in": "r²SCAN", "starting_structure": "a calculated one from the Alexandria database"}, "values": {"sites": {"Y1": {"Vzz_1e21_V_per_m2": -0.98, "asymmetry": 0.72}, "Y2": {"Vzz_1e21_V_per_m2": -1.52, "asymmetry": 0.01}, "Pt": {"Vzz_1e21_V_per_m2": 38.3, "asymmetry": 0.11, "Vzz_axis": "along b"}, "Si": {"Vzz_1e21_V_per_m2": 1.48, "asymmetry": 0.68}}}, "ground_state": {"method": "r²SCAN", "program": "dft", "energy_above_hull_meV_per_atom": 5, "magnetic_order": "none"}, "notes_on_the_results": {"notes": ["By Löwdin's projections in the DFT code, Pt's d orbitals hold 8.99 electrons, and dxy + dx²−y² − (dxz + dyz)/2 − dz² is −0.06, with z along the axis of Vzz. These counts move charge from anions to cations, so they compare only between sites with like neighbours, and to about 0.03 electron. A positive imbalance makes Vzz more positive, but uneven p orbitals, which aren't counted, often outweigh it.", "The gradient at Pt is what is left of large parts that cancel.", "At Y1, Y2 and Si, a coarser mesh of k-points may change the gradient by up to a quarter, or by 0.04 × 10²¹ V/m² where it is small."]}, "run_times": {"this_property": ["r²SCAN single point with electric field gradients (4 atoms, 11,760 k-points): 3.9 min on 4 vCPUs (Intel Xeon).", "r²SCAN single point with electric field gradients on a coarser k-mesh as a check (4 atoms, 4,500 k-points): 1.7 min on 4 vCPUs (Intel Xeon).", "r²SCAN single point (4 atoms, 2,352 k-points): 30 s on 4 vCPUs (AMD EPYC).", "Together these used 24 vCPU-minutes."]}}